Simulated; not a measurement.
{"formula": "Y10NiAl3", "space_group": "P6_3/mmc", "property": "surface energy and work function", "of": {"face": "(1 0 -1 1)", "terminations": ["Y, with Y at 0.13 Å and 2 Al at 0.83 Å beneath it as cut", "Y, with 2 Al at 0.71 Å beneath it as cut"]}, "method": {"name": "r²SCAN on a slab", "program": "dft", "known_error": "In our r²SCAN tests on four faces of Fe and Ni, work functions were 0.25 to 1.0 eV too low, and Fe's mean surface energy matched measurement; other magnets' are untested."}, "notes": ["The slab was started in the crystal's magnetic order, and no other was tried at the face.", "The surface stress is rough: in our test on one face of a metal, it went from 0.8 to 1.9 N/m with the mesh and the thickness.", "The cut parts a slightly buckled plane of atoms, and a face that ends in the whole plane can have very different values.", "The cut breaks 22.0 Y–Y (3.52 to 3.69 Å), 12.2 Y–Al (3.07 to 3.50 Å) and 1.6 Y–Ni (2.75 Å) bonds per nm², for the two new faces together.", "The slab's two sides differ, so its energy and stress are their means, and any pair of numbers is in the order of the terminations.", "The slab is bare and stoichiometric. A learned potential (PET-OMat) chose its cut and starting positions, from which r²SCAN relaxed it, with its middle held. A reconstruction may have been missed, and no other thickness was tried."], "caution": "The crystal's structure or ground state is in some doubt; see the notes after the results.", "values": {"mean_surface_energy_J_per_m2": 1.17, "work_function_eV": [3.01, 3.32], "mean_tensile_surface_stress_averaged_over_directions_N_per_m": 1.3, "outer_atoms_move_out_from_slab_middle_A": [{"Y": 0.14}, {"Y": -0.24}]}, "structure": {"cell": {"a": 9.696, "c": 9.453}, "sites": [["Y", "2a", 0, 0, 0], ["Y", "6h", 0.5438, 0.0876, 0.25], ["Y", "12k", 0.2076, 0.4152, 0.0641], ["Ni", "2c", "1/3", "2/3", 0.25], ["Al", "6h", 0.883, 0.766, 0.25]], "relaxed_in": "r²SCAN", "starting_structure": "a calculated one from the Materials Cloud three-dimensional crystals database, as copied in the data set Massive Atomic Diversity", "slab": {"atoms": 56, "thickness_A": 12.6, "surface_cell": {"a": 9.7, "b": 13.54, "gamma": 69.0}}}, "ground_state": {"method": "r²SCAN", "program": "dft", "energy_above_hull_meV_per_atom": 4, "magnetic_order": "ferromagnetic", "kind_of_order_is_decided_in_this_method": false}, "notes_on_the_results": {"notes": ["Another cut of this face gives 1.17 J/m², as the mean of its two sides.", "The remaining notes are on the crystal's structure and ground state.", "The magnetic order is undecided, since the lowest states are too close to rank with confidence. DFT often gives a metal weak moments that the real one lacks, so this one's may not be real."]}, "run_times": {"this_property": ["The learned potential PET-OMat, first guess at the structure, which DFT may not use (28 atoms): 8 s on 4 vCPUs (AMD EPYC).", "The learned potential PET-OMat, screening and relaxations of candidate slabs, 4 runs: from 24 s (at most 96 atoms, 1 face) to 2.1 min (at most 143 atoms, 6 faces) on 16 vCPUs, summing to 5.4 min.", "r²SCAN relaxation in a fixed cell, 5 runs (56 atoms, 16 k-points, spin-polarised, cell with vacuum): from 3.5 min (6 steps) to 19 min (7 steps) on 16 vCPUs (AMD EPYC), summing to 45 min.", "r²SCAN single point, 8 runs (spin-polarised): from 87 s (28 atoms, 252 k-points) to 13 min (56 atoms, 36 k-points, cell with vacuum) on 16 vCPUs (AMD EPYC), summing to 55 min.", "Together these used 28 vCPU-hours.", "These runs were for 5 cuts of its faces together."]}}